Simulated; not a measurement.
{"formula": "AgAuTe4", "space_group": "P2/c", "property": "a first look at the phonon spectrum and its stability", "method": {"name": "harmonic phonons in a learned potential, starting from the crystal as relaxed in r²SCAN+rVV10", "program": "the learned potential PET-MAD", "settings": {"potential": "PET-MAD"}, "run_in": "PET-MAD", "by_quantity": ["standard entropy: PET-MAD, harmonic, on a structure that the potential relaxed and DFT didn't, at 298 K", "heat capacity: PET-MAD, harmonic, at constant volume, on a structure that the potential relaxed and DFT didn't, at 298 K", "highest phonon at Γ without LO–TO splitting: PET-MAD, harmonic, on a structure that the potential relaxed and DFT didn't"], "in_general": "The potential, and not DFT, relaxes the crystal. Force constants come from moving each atom in a supercell. A potential has no electric fields or spins, so the LO–TO splitting is missing. In PET-MAD, 14 of 217 non-magnetic crystals known at room temperature have imaginary modes, and nine in ten of the stable ones' entropies lie within 8% of measured ones (CRC Handbook; Robie and Hemingway, 1995). The potential gives the forces, and no DFT is run. Our own scripts relax the crystal, and find the force constants and frequencies at the calculated wavevectors. phonopy interpolates, and the scripts sum over its modes."}, "notes": ["Dispersion: every mode's frequency in cm⁻¹ along three lines from Γ, in the reciprocal axes of the conventional cell, up to the wave that doubles the primitive cell. A point with * is interpolated."], "values": {"has_no_imaginary_phonon_by_a_learned_potential": true, "lowest_optical_phonon_at_Γ_(negative_if_imaginary)_by_a_learned_potential_in_cm⁻¹": 39, "highest_phonon_at_Γ_without_the_LO_shift_by_a_learned_potential_in_cm⁻¹": 163, "lowest_phonon_among_the_waves_that_double_the_cell_(negative_if_imaginary)_by_a_learned_potential_in_cm⁻¹": 24, "most_imaginary_phonon_(negative_or_0_if_there_is_none)_by_a_learned_potential_in_cm⁻¹": 0, "top_of_the_phonon_spectrum_by_a_learned_potential_in_cm⁻¹": 167, "mean_phonon_frequency_by_a_learned_potential_in_cm⁻¹": 92, "ratio_of_the_lowest_phonon_gap's_upper_edge_to_its_lower_(1_if_there_is_no_gap)_by_a_learned_potential": 1.1, "zero-point_energy_by_a_learned_potential_in_meV_per_atom": 17.1, "vibrational_entropy_at_298_K_by_a_learned_potential_in_J/(K·mol_of_atoms)": 48.9, "harmonic_heat_capacity_at_298_K_by_a_learned_potential_in_J/(K·mol_of_atoms)": 24.4}, "structure": {"cell": {"a": 8.928, "b": 4.51, "c": 10.204, "beta": 124.06}, "sites": [["Ag", "2e", 0, 0.0196, 0.25], ["Au", "2b", 0.5, 0.5, 0], ["Te", "4g", 0.2036, 0.4686, 0.2046], ["Te", "4g", 0.3071, 0.0992, 0.0453]], "relaxed_in": "r²SCAN+rVV10", "starting_structure": "a measured one from the Crystallography Open Database"}, "notes_on_the_results": {"notes": ["Harmonic phonons in the learned potential PET-MAD, which learned r²SCAN, from moving each atom in a supercell at least 18 Å across. The potential itself relaxed the crystal, to 29.30 Å³ per atom, and every value here is for that structure, which DFT didn't relax.", "Stability: no mode is imaginary at the wavevectors that were calculated, and the interpolation finds none between them, though it can miss a weak instability to a uniform strain.", "At Γ the optical modes are at 39, 42, 42, 47, 48, 49, 49, 56, 60, 62, 62, 66, 66, 85, 86, 91, 93, 95, 99, 107, 110, 121, 123, 140, 141, 142, 147, 149, 153, 155, 158, 160 and 163 cm⁻¹. The whole spectrum's top is 167 cm⁻¹.", "On the zone's boundary, where a wave doubles the cell, the lowest mode at each point is 24 cm⁻¹ at q = (1/2, 0, 0), 25 cm⁻¹ at q = (0, 1/2, 0), 26 cm⁻¹ at q = (0, 0, 1/2), 27 cm⁻¹ at q = (1/2, 0, 1/2), 31 cm⁻¹ at q = (1/2, 1/2, 0), 32 cm⁻¹ at q = (1/2, 1/2, 1/2) and 36 cm⁻¹ at q = (0, 1/2, 1/2). The softest has 61% of its kinetic energy on Te and 34% on Au, and moves the atoms mostly along b. Au moves furthest. Here q is in the reciprocal axes of the conventional cell.", "Branches, with each element's share of their kinetic energy: 16 from 0 to 75 cm⁻¹ (53% Te, 24% Ag, 23% Au); 8 from 82 to 110 cm⁻¹ (85% Te, 12% Ag); 12 from 117 to 167 cm⁻¹ (73% Te, 17% Au, 10% Ag). The widest gap between them spans 7 cm⁻¹. The lowest gap runs from 75 to 82 cm⁻¹, and the frequency of its upper edge is 1.10 times that of its lower edge.", "The mean frequency is 92 cm⁻¹. By element it is 75 for Ag, 87 for Au and 97 for Te. At 298 K the root-mean-square displacement along one axis, averaged over all directions, is 0.162 Å for Ag, 0.125 Å for Au and 0.125 Å for Te.", "The zero-point energy is 17.1 meV per atom, and the vibrational free energy, with it, is −73 meV per atom at 298 K, −256 at 600 K and −559 at 1000 K. At 298 K the entropy is 48.9 and the heat capacity at constant volume 24.4 J/(K·mol of atoms), which is 98% of 3R. These leave out anharmonicity, thermal expansion and any part of the electrons or spins.", "Along (ζ, 0, 0), ζ = 0: 0 (×3), 39, 42, 42, 47, 48, 49, 49, 56, 60, 62, 62, 66, 66, 85, 86, 91, 93, 95, 99, 107, 110, 121, 123, 140, 141, 142, 147, 149, 153, 155, 158, 160, 163; ζ = 1/4*: 13, 16, 28, 38 (×2), 43, 44, 47, 48, 50, 51, 62, 63, 63, 66, 69, 84, 86, 90, 93, 98, 101, 106, 110, 118, 127, 138, 142, 144, 145, 151, 152, 156, 157, 160, 164; ζ = 1/2: 24, 26, 34, 37, 38, 41, 42, 48, 48, 49, 50, 55, 63, 66, 67, 72, 82, 87, 91, 92, 102, 104, 105, 107, 118, 131, 136, 143, 144, 144, 151, 151, 154, 159, 160, 165.", "Along (0, ζ, 0), ζ = 0: as above; ζ = 1/4: 18, 27, 32, 40, 40, 42, 44, 46, 49, 51, 57, 59, 61, 62, 70 (×2), 86, 87, 91, 92, 97, 99, 108, 109, 124, 124, 140, 143, 144, 148 (×2), 153, 155, 157, 161, 163; ζ = 1/2: 25, 33, 36, 40, 45, 46, 46, 48, 51, 52, 57, 59, 59, 62, 71, 75, 85, 88, 91, 93, 96, 98, 109, 109, 121, 123, 142, 143, 148, 151, 151, 153, 155, 156, 162, 163.", "Along (0, 0, ζ), ζ = 0: as above; ζ = 1/4*: 13, 16, 26, 37, 41, 42, 44, 48, 48, 53, 55, 56, 62, 63, 66, 70, 86, 87, 88, 94, 97, 99, 106, 107, 122, 124, 139, 141, 142, 145, 151, 153, 155, 158, 161, 163; ζ = 1/2: 26 (×2), 31 (×2), 43 (×2), 44 (×2), 51 (×2), 55 (×2), 64 (×2), 67 (×2), 86 (×2), 91 (×2), 100 (×2), 105 (×2), 124 (×2), 138 (×2), 143 (×2), 153 (×2), 157 (×2), 163 (×2)."]}, "run_times": {"this_calculation": ["The learned potential PET-MAD, relaxation, and finite-displacement phonons in a supercell (192 atoms, 72 displacements): 45 s on 4 vCPUs (AMD EPYC).", "phonopy, phonon spectrum and thermal properties from given force constants (12 atoms): 2 s on 4 vCPUs (AMD EPYC).", "phonopy, phonon dispersion from given force constants (12 atoms): 2 s on 4 vCPUs (AMD EPYC).", "Together these used 3.3 vCPU-minutes."]}}